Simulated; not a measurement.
{"formula": "GaCr3TiSe8", "space_group": "R3m", "property": "piezoelectric response", "method": {"name": "r²SCAN, from the Berry phases and stresses of strained cells, the Born charges and the vibrations at Γ, at 0 K, with those charges from Berry phases, and with the electronic permittivity in PBEsol+U (U = 2.8 eV on Cr), in its magnetic order", "program": "dft", "known_error": "In our tests of r²SCAN on three crystals like wurtzite, d₃₃ was 2 to 20% from the measured one, and a soft crystal's coefficients, or those whose electrons' and atoms' parts largely cancel, can be much further off; none of those tests was on a magnet."}, "notes": ["The coefficients are the independent ones of one domain, in Voigt's notation, with x along a and y in the plane of a and b. e is for a held strain, and d for a free crystal. Both change sign in the inverted crystal.", "The remaining notes are on the crystal's structure and ground state.", "r²SCAN can choose the wrong magnetic order, or give one to a crystal that really has none."], "caution": "Some of these results are doubtful; see the notes after them.", "values": {"largest_longitudinal_e_C_per_m2": 0.16, "largest_longitudinal_d_pC_per_N": 2.3, "largest_shear_d_pC_per_N": 5.5, "size_of_hydrostatic_d_pC_per_N": 0.3, "largest_longitudinal_g_mV_m_per_N": 16.9, "largest_thickness_coupling_k2_percent": 0.2, "largest_shear_thickness_coupling_k2_percent": 0.6, "largest_clamped_film_e31f_C_per_m2": 0.18, "largest_harvesting_figure_GPa": 0.23, "e_C_per_m2": {"e15": -0.16, "e22": 0.06, "e31": -0.02, "e33": -0.01}, "d_pC_per_N": {"d15": -5.4, "d22": 0.3, "d31": -0.1, "d33": 0.0}, "elastic_constants_GPa": {"C11": 107, "C12": 36.6, "C13": 30.3, "C33": 106, "C44": 28.3, "C14": 6.6}}, "structure": {"cell": {"a": 7.411, "c": 17.917}, "sites": [["Ga", "3a", 0, 0, 0], ["Cr", "9b", 0.1587, 0.8413, 0.4576], ["Ti", "3a", 0, 0, 0.6002], ["Se", "3a", 0, 0, 0.3786], ["Se", "3a", 0, 0, 0.8647], ["Se", "9b", 0.153, 0.847, 0.7085], ["Se", "9b", 0.1675, 0.8325, 0.2026]], "relaxed_in": "r²SCAN", "starting_structure": "a guess, made by putting other elements into another crystal's structure, and relaxing or resizing it with learned potentials"}, "ground_state": {"method": "r²SCAN", "program": "dft", "energy_above_hull_meV_per_atom": 0, "magnetic_order": "antiferromagnetic", "kind_of_order_is_decided_in_this_method": false}, "notes_on_the_results": {"notes": ["Perturbation theory here doesn't take r²SCAN with spin, so the electronic permittivity, on which k² and g rest in part, is PBEsol+U's. HSE06 gave no electronic permittivity. The response to a field didn't converge with the k-points of our usual mesh, and no finer one was run. So PBEsol stood in for HSE06, with a U of 2.8 eV on Cr. In our tests PBEsol+U's value was 8 to 34% above HSE06's in seven magnets, and 81% in one with a narrow gap, so it doesn't compare well with another crystal's in HSE06.", "The longitudinal e is largest in size along (x, y, z) = (0.00, −0.86, 0.52), at −0.16 C/m². Of that, −0.11 comes from the electrons with the atoms held, and −0.05 from the atoms' shifts, to which the vibration at 259 cm⁻¹ (49% Cr, 28% Se and 17% Ti, by kinetic energy) gives −0.06.", "A plate's most nearly longitudinal thickness vibration has a coupling k² of up to 0.2%, with the plate's normal along (x, y, z) = (0.00, −0.83, 0.55). Along it, the static permittivity with the cell held is 15.4, and the stiffness against stretching is 107 GPa. A shear thickness vibration's k² is up to 0.6%, with the normal along (x, y, z) = (0.00, 1.00, 0.05). Its motion is along (x, y, z) = (0.00, 0.05, 1.00), with an e of 0.16 C/m² in size and a stiffness at zero field of 28.3 GPa. The static permittivity along that normal is 15.6.", "In a film that its substrate holds in the plane, the transverse coefficient e₃₁,f, which is the charge on its faces for a stretch in the plane, is up to 0.18 C/m² in size, with the film's normal along (x, y, z) = (0.00, 0.81, 0.58). With that normal, e₃₁,f is +0.18 C/m² for a stretch along (x, y, z) = (0.00, −0.58, 0.81), against −0.01 for one across that. Of the +0.18, +0.12 comes from the electrons with the atoms held, and +0.06 from the atoms' shifts, to which the vibration at 253 cm⁻¹ (69% Cr and 23% Se, by kinetic energy) gives +0.09. The harvesting figure e₃₁,f²/ε is up to 0.23 GPa, with the normal along (x, y, z) = (0.00, 0.81, 0.59), where the film's relative permittivity is 15.3.", "In size, the largest longitudinal d is 2.3 pC/N, along (x, y, z) = (0.00, −0.83, 0.56). The largest voltage coefficient g of a plate with electrodes on its faces, which is d over the free crystal's permittivity, both along its normal, is 16.9 mV m/N, along (x, y, z) = (0.00, −0.83, 0.56). The largest shear coefficient of any cut is 5.5 pC/N in size, with the field along a, and the shear in a plane that contains the field. The hydrostatic coefficient, which is the polarisation that an equal pressure on all sides gives, is 0.3 pC/N in size. For a field along the polar axis, in whichever sense gives the larger result, the least of the three principal strain coefficients is 0.0 pC/N. That is no further from zero than its error of 0.8 pC/N, so its sign isn't settled.", "For comparison, the crystal was relaxed again and calculated wholly in PBEsol, with a U of 2.8 eV on Cr. Its volume there is 2.2% smaller. Its gap on the k-mesh is then 0.53 eV. That gives a largest longitudinal e of 0.13 C/m² and d of 2.0 pC/N. That relaxation, and any run in PBEsol with phonons or Berry phases, count in this record's times, but not in its values.", "The remaining notes are on the crystal's structure and ground state.", "The magnetic order is undecided, since the lowest states are too close to rank with confidence.", "The gap depends on the order: in r²SCAN and on the same k-points, another state, with a net moment of 9.0 μB per formula unit, has a gap that is 0.47 eV narrower.", "Without a U, the gap in r²SCAN of a compound with moments on an open d shell can be several times too narrow."]}, "run_times": {"this_property": ["r²SCAN finite-difference Γ-point phonons with their ground state (26 atoms, 108 k-points, spin-polarised): 28 min on 16 vCPUs (AMD EPYC).", "r²SCAN single point with Berry-phase polarisation, 26 runs (26 atoms, spin-polarised): from 43 s to 3.3 min (both of those: 5×5×5 k-mesh) on 16 vCPUs (AMD EPYC), summing to 50 min.", "HSE06 single point (26 atoms, 25 k-points, spin-polarised): 1.8 min on 16 vCPUs (AMD EPYC).", "HSE06 DFPT permittivity and Born charges with their ground state (26 atoms, 25 k-points, spin-polarised): 1.7 h on 32 vCPUs (AMD EPYC).", "PBEsol+U single point (26 atoms, 25 k-points, spin-polarised): 23 s on 4 vCPUs (AMD EPYC).", "PBEsol+U single point, 3 runs (26 atoms, spin-polarised): from 20 s (128 k-points) to 31 s (108 k-points) on 16 vCPUs (AMD EPYC), summing to 76 s.", "PBEsol+U single point with band energies, 4 runs (26 atoms, 108 k-points, spin-polarised): from 21 s (bands at 3 k-points) to 67 s (bands at 46 k-points) on 16 vCPUs (AMD EPYC), summing to 3.0 min.", "PBEsol+U DFPT permittivity and Born charges with their ground state (26 atoms, 108 k-points, further k-points of its own for the field's response, spin-polarised): 7.5 min on 16 vCPUs (AMD EPYC).", "PBEsol+U relaxation (26 atoms, 32 k-points, spin-polarised, 7 steps): 37 s on 16 vCPUs (AMD EPYC).", "PBEsol+U DFPT Γ-point phonons, permittivity and Born charges with their ground state (26 atoms, 108 k-points, further k-points of its own for the field's response, spin-polarised): 14 min on 16 vCPUs (AMD EPYC).", "PBEsol+U single point with Berry-phase polarisation, 5 runs (26 atoms, 6×6×6 k-mesh, spin-polarised): 57 s to 2.0 min each on 16 vCPUs (AMD EPYC), summing to 8.5 min.", "Together these used 86 vCPU-hours."]}}